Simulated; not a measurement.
{"property": "capture of carriers at a defect's level", "host": "Hf₀.₅Zr₀.₅O₂ in hafnia's polar orthorhombic form, with Hf and Zr in alternate (001) planes", "formula": "HfZrO4", "space_group": "Pc", "defect": "La on a site of Zr next to Y on a site of Zr", "symbol": "La_Zr–Y_Zr", "level": "(0/-1)", "series": ["Capture at the levels of La_Zr–Y_Zr in Hf₀.₅Zr₀.₅O₂ in hafnia's polar orthorhombic form, with Hf and Zr in alternate (001) planes", "Capture at the (0/-1) level of La_Zr in Hf₀.₅Zr₀.₅O₂ in hafnia's polar orthorhombic form, with Hf and Zr in alternate (001) planes, alone and with a neighbouring defect", "Capture at the (0/-1) level of Y_Zr in Hf₀.₅Zr₀.₅O₂ in hafnia's polar orthorhombic form, with Hf and Zr in alternate (001) planes, alone and with a neighbouring defect"], "method": "Every value is calculated by DFT, and not measured, in our plane-wave PAW DFT code. Each is under its method's name: the screened hybrid HSE06; DD-r²SCAN, which is r²SCAN with a share of 1/ε∞ = 0.205 of unscreened exact exchange; the middle-range hybrid HISS; or plain r²SCAN, whose gap is too narrow. The cell has 144 sites, on r²SCAN's lattice, with one mean-value k-point and smooth cutoffs centred on 510 eV (HSE06 and HISS) and 540 eV (DD-r²SCAN and r²SCAN). Each charge's start came from a search of many sites, shapes and spins in r²SCAN and HSE06, on an earlier build. HSE06 relaxed those starts. To find two states that a downhill path joins, one charge's structure is then given the other charge and relaxed. Each method relaxed both states at those spins, and followed each along the line through the minima, with closed shells kept unpolarised. Lower electronic states were searched for at both minima's structures, and not at the other points. The points take a looser SCF tolerance than the default, which moved a test's energy by under 0.2 meV. Where the carrier leaves its orbital on the defect, the difference of the two curves is extended as a straight line. Levels have Kumagai and Oba's correction (Phys. Rev. B 89, 195205), and count from that method's own band edges. The ions beyond the cell are added, as a second vibration that a point charge displaces, to the relaxation energies, Huang–Rhys factors, light, barriers and cross-sections. Cross-sections follow Alkauskas, Yan and Van de Walle (Phys. Rev. B 90, 075202), on each method's anharmonic curves. All take HSE06's electron–phonon coupling with the bands within 26 meV of the edge, uncorrected for the cell's charge, and a point charge's Sommerfeld factor at HSE06's harmonic mean mass. That analysis is by our own code. There is no spin–orbit coupling, dispersion term, vibrational entropy or narrowing of the gap by vibrations.", "lab_check": {"result": "This kind missed most of the marks that were set before it was compared with measurements. Only its levels passed. The figures are HSE06's, mostly for Si, Ge and GaN, and no gate oxide or silicon nitride was checked.", "levels": "Passed in HSE06 and DD-r²SCAN, and missed in the other two. 55 of 57 were found, and missed by 0.13 eV on average (10% of the gap), and by up to 0.67. DD-r²SCAN's missed by 0.13, HISS's by 0.18 and r²SCAN's by 0.28. Differences within a host missed by 0.14 eV, which is 90% of their mean size, though those over 0.2 eV had the right sign in 93% of pairs. The only three in oxides (Ga₂O₃ and ZnO) were all about 0.4 eV too shallow (34 to 71% of their depth). HSE06's gaps of GaN and AlN are 8% too narrow, and the other hybrids' 5 to 16% too wide. Oxides' gaps may be further off.", "relaxation_energies": "Missed. 20 were too large by 0.17 eV on average (53% of the measured mean), as an offset and not a factor, and the other hybrids' were larger still. In GaN about 0.07 eV of that comes from how the measured ones are defined. Changes within a host were good to 28%, and those over 0.1 eV had the right sign in 96% of pairs. Ten phonon energies were 37% too low, largely as they leave out the ions beyond the cell.", "light": "Missed. All 16 energies were too low, by 0.45 eV on average (17%; DD-r²SCAN's missed by 12% and HISS's by 11%) and by up to 1.3 in ZnO, though changes over 0.2 eV within a host all had the right sign. Ten widths in GaN were within 11% on average, but their order was unreliable.", "cross_sections": "Missed badly. 30 of 44 got a value. The 16 that release under three times their relaxation energy were off by a median factor of 10, and by up to 10⁵. The other 14 were off by a median factor of about 6,000, and by up to 10¹⁰ or more, nearly all too low, as were all 7 at attractive centres.", "barriers": "Missed. The cross-sections' own had a value for only 11, which missed by 0.02 eV on average, or as much as their size. Of the 16 classical barriers on the curves, 8 were under 0.1 eV, and the rest were 0.12 to 2.3 eV. So a high barrier or a small cross-section here doesn't show that the real capture is slow."}, "known_error": "A random sample, of 69 levels of 25 defects, was repeated in HSE06 in a cell about twice as large, at one k-point. In gaps over 2 eV the levels moved by 0.3% of the gap on average, the relaxation energies by 1.5% of their mean and the barriers by 5% of theirs. In narrower gaps those were 1.3%, 7% and 27%, the last mostly in a few cases. Cross-sections typically moved under twofold, but at worst by over 10⁵ (in Ge). By the later, fuller set of those repeats, about one in nine distances between the minima, and one in seven Huang–Rhys factors, moved by 10% or more. Searching 26 crossings in all coordinates changed their barriers by about 20% of their mean, and lowered 5 by over 0.1 eV. In a small cell, VASP's HSE06 repeated 172 sums of the two relaxation energies to 0.3% of their mean in the wider gaps, and to 0.5% in the narrower. In one more it ended in another electronic state, and was 55% higher. A barrier that rests on an extended curve is rough. Searching 61 defects again, with three times the random moves, found a lower state at 7 of their 183 stable charges (4%).", "definitions": "Q is the mass-weighted distance along the straight line from the higher charge's minimum (x = 0) to the lower's (x = 1). A charge's relaxation energy is its energy at the other's structure above its own minimum. Its phonon energy is from the cell's curvature along Q about that minimum, and its Huang–Rhys factor counts the phonons in its relaxation. A barrier on the curves is the least classical energy at which the two states meet, with the carrier at its band's edge. Tunnelling or a crossing off the line can make a real activation energy far lower, and a repulsive centre's field adds to it. Marcus's is (released − λ)²/4λ, for the mean relaxation energy λ, where the two are within twofold. A capture is inverted if it releases more than the final charge's relaxation energy. Light's energies are vertical ones, between the level and that band's edge. They're given where they lie in the gap and both charges keep the carrier on the defect, and don't show that it glows. A width is at half height, for a Gaussian. It takes one vibration along the line for all those in the cell, and so is narrower than they would give wherever soft and stiff ones both take part. A cross-section is for direct capture by many phonons alone, into one final structure, and is the coefficient over √(3kT/m), with the density-of-states mass. It leaves out capture through excited or hydrogen-like states, other vibrations, Auger capture and light, so a real one can be far larger. The carrier is taken to be in its band, though many oxides trap holes by themselves. A host's atom between the sites, with an empty site beside it, has sometimes just swung aside by about 1 Å, with its bonds whole. A small v is a vacancy.", "notes_with_values_in_HSE06_unless_they_name_another_method": ["In this host HSE06 traps a hole with no defect, about 0.35 eV from its band's edge. So a defect binds one only by as much as its level is deeper than that.", "Some of these results are doubtful; see the notes after them."], "band_gap_eV": {"HSE06": 5.62, "DD-r²SCAN": 6.33, "HISS": 6.49, "r²SCAN": 4.47}, "level_above_valence_band_eV": {"HSE06": 1.36, "DD-r²SCAN": 1.55, "HISS": 1.94, "r²SCAN": 0.34}, "distance_between_the_minima_u½Å": {"HSE06": 3.91, "DD-r²SCAN": 3.91, "HISS": 3.98, "r²SCAN": 4.14}, "longest_move_of_an_atom_Å": {"HSE06": 0.39, "DD-r²SCAN": 0.38, "HISS": 0.38, "r²SCAN": 0.4}, "part_of_each_relaxation_energy_from_ions_beyond_the_cell_eV": 0.29, "states": [{"charge": 0, "net_spin_μB": 0, "structure_in_HSE06": "One Y lies 0.43 Å from a 7-fold site of Zr, with 8 O at 2.10 to 2.57 Å. One La lies on a 7-fold site of Zr, with 8 O at 2.29 to 2.85 Å. Those two atoms are 3.71 Å apart. Of the host's other atoms, these have drawn together: O–O from 2.53 to 1.46 Å.", "relaxation_is_a_rough_one_from_an_extended_curve_in": "r²SCAN", "relaxation_energy_eV": {"HSE06": 2.13, "DD-r²SCAN": 2.19, "HISS": 2.85, "r²SCAN": 1.19}, "phonon_energy_meV": {"HSE06": 61, "DD-r²SCAN": 61, "HISS": 65, "r²SCAN": 54}, "Huang_Rhys_factor": {"HSE06": 34.0, "DD-r²SCAN": 35.0, "HISS": 43.0, "r²SCAN": 20.0}}, {"charge": -1, "net_spin_μB": 1, "structure_in_HSE06": "One Y lies on a 7-fold site of Zr, with 8 O at 2.14 to 2.92 Å. One La lies on a 7-fold site of Zr, with 8 O at 2.29 to 2.94 Å. Those two atoms are 3.71 Å apart.", "relaxation_energy_eV": {"HSE06": 4.18, "DD-r²SCAN": 4.3, "HISS": 4.6, "r²SCAN": 3.85}, "phonon_energy_meV": {"HSE06": 36, "DD-r²SCAN": 36, "HISS": 37, "r²SCAN": 29}, "Huang_Rhys_factor": {"HSE06": 110.0, "DD-r²SCAN": 110.0, "HISS": 120.0, "r²SCAN": 130.0}}], "electron_capture": {"reaction": "La_Zr–Y_Zr(0) + e⁻ → La_Zr–Y_Zr(-1)", "centre": "neutral", "energy_released_eV": {"HSE06": 4.26, "DD-r²SCAN": 4.78, "HISS": 4.55, "r²SCAN": 4.13}, "barrier_rests_on_an_extended_curve_in": "DD-r²SCAN and r²SCAN", "barrier_on_the_curves_eV": {"HSE06": 0.0, "DD-r²SCAN": 0.02, "HISS": 0.0, "r²SCAN": 0.01}, "Marcus's_barrier_eV": {"HSE06": 0.1, "DD-r²SCAN": 0.18, "HISS": 0.05}, "emitted_light_eV": {"HSE06": 0.09, "DD-r²SCAN": 0.48, "r²SCAN": 0.27}, "no_cross_section": "No usable electron–phonon coupling was obtained."}, "hole_capture": {"reaction": "La_Zr–Y_Zr(-1) + h⁺ → La_Zr–Y_Zr(0)", "centre": "attractive", "energy_released_eV": {"HSE06": 1.36, "DD-r²SCAN": 1.55, "HISS": 1.94, "r²SCAN": 0.34}, "Marcus's_barrier_eV": {"HSE06": 0.26, "DD-r²SCAN": 0.22, "HISS": 0.21}, "absorbed_light_that_frees_the_carrier_eV": {"HSE06": 5.53, "DD-r²SCAN": 5.85, "r²SCAN": 4.19}, "doubts_on_the_cross_section": "An attractive centre often captures much faster through its hydrogen-like states.", "direct_multiphonon_cross_section_at_300_K_cm²": {"HSE06": 9.3e-18, "DD-r²SCAN": 1.3e-16, "HISS": 4.9e-17, "r²SCAN": 1.2e-20}, "its_range_among_the_hybrids_in_decades": 1.1, "in_HSE06": {"coupling_eV_per_u½Å": 0.0092, "coupling_taken_at": "La_Zr–Y_Zr(0)", "Sommerfeld_factor_at_300_K": 9.0, "coefficient_at_300_K_cm³_per_s": 6.9e-11, "cross_section_cm²": {"150 K": 3.4e-19, "450 K": 5e-17}, "its_activation_energy_near_300_K_eV": 0.12}}, "agreement_between_methods": {"the_level_lies": {"in the gap's lower half": "HSE06, DD-r²SCAN, HISS and r²SCAN"}, "the_lower_barrier_on_the_curves_is": {"the electron's": "HSE06, DD-r²SCAN, HISS and r²SCAN"}, "the_electron's_capture_is": {"inverted": "HSE06, DD-r²SCAN and r²SCAN", "not inverted": "HISS"}, "the_hole's_capture_is": {"not inverted": "HSE06, DD-r²SCAN, HISS and r²SCAN"}, "range_of_λ_among_the_hybrids_as_percent_of_its_mean": 17}, "atoms_in_HSE06": {"orbital_that_takes_the_carrier": "By Löwdin's projections at x = 0.5 and one k-point, which can make like atoms differ, it has 42% on O4 (mostly p) and 40% on O9 (mostly p), and 1% on the half of the atoms that is furthest from the defect.", "bonds_and_near_distances_that_change_most_Å_from_0_to_-1": ["O9–O4 1.457 → 2.124", "Hf1–O9 2.549 → 2.179", "O13–Y1 2.574 → 2.920", "O4–La1 2.497 → 2.290", "Zr1–O4 2.951 → 3.110", "Zr1–O9 2.329 → 2.213"], "columns": "atom | place at x = 0, in Å from the defect's middle | move to x = 1, in Å | moments at x = 0 and 1, in μB | Bader charges likewise", "nearest_atoms": ["Y1 | 1.42 1.19 0.10 | -0.16 0.10 -0.14 | 0.00 0.00 | 2.25 2.27", "La1 | -1.42 -1.19 -0.10 | -0.03 -0.06 0.01 | 0.00 0.05 | 2.20 2.19", "O1 | 2.61 2.46 1.28 | -0.04 -0.05 -0.04 | 0.00 0.00 | -1.39 -1.40", "O2 | 1.91 -0.57 -0.94 | 0.01 0.03 0.02 | 0.00 0.00 | -1.39 -1.39", "O3 | 0.33 0.14 1.72 | 0.04 0.04 0.00 | 0.00 0.00 | -1.41 -1.40", "O4 | -0.58 1.02 -0.92 | -0.13 -0.26 0.00 | 0.00 0.51 | -0.76 -1.04", "O5 | -0.05 -2.50 1.20 | 0.00 -0.01 0.02 | 0.00 0.00 | -1.37 -1.38", "O6 | 2.74 2.37 -1.42 | 0.01 0.01 -0.01 | 0.00 0.00 | -1.40 -1.40", "O7 | -3.39 -0.26 -0.98 | -0.06 -0.04 0.03 | 0.00 0.00 | -1.36 -1.35", "O8 | -2.24 -0.30 1.92 | 0.02 -0.02 0.03 | 0.00 0.00 | -1.36 -1.37", "O9 | -0.12 2.35 -1.30 | 0.07 0.36 -0.13 | 0.00 0.35 | -0.77 -1.18", "O10 | 0.12 -2.50 -1.49 | 0.01 -0.01 0.01 | 0.00 0.00 | -1.38 -1.38", "O11 | -0.14 2.72 1.22 | -0.02 0.01 -0.01 | 0.00 0.00 | -1.40 -1.40", "O12 | -2.68 -2.80 -1.46 | -0.02 -0.03 -0.01 | 0.00 0.00 | -1.39 -1.39", "O13 | 3.01 -0.23 1.54 | 0.06 -0.07 0.07 | 0.00 0.00 | -1.41 -1.40", "Hf1 | 1.51 3.71 -2.70 | -0.06 -0.03 0.02 | 0.00 0.02 | 2.76 2.77", "Zr1 | -1.60 3.65 -0.06 | 0.04 -0.02 -0.06 | 0.00 0.00 | 2.74 2.74", "Zr2 | 1.09 6.33 -0.11 | -0.01 0.01 0.00 | 0.00 0.00 | 2.75 2.74"]}, "curves_in_HSE06": {"columns": "x | Q in u½Å | the cell's energy in eV above its own minimum, of La_Zr–Y_Zr(0) | of La_Zr–Y_Zr(-1). Brackets mark a point that the curve leaves out, as one charge's electrons are changing their state there or before it, and a dash one that wasn't obtained.", "points": ["-0.47 | -1.85 | 2.663 | –", "-0.37 | -1.46 | 1.449 | –", "-0.27 | -1.04 | 0.629 | –", "-0.18 | -0.71 | 0.263 | (4.541)", "0.00 | 0.00 | 0.000 | 3.889", "0.25 | 0.98 | 0.311 | 1.971", "0.50 | 1.96 | 0.936 | 0.753", "0.75 | 2.94 | 1.516 | 0.164", "1.00 | 3.91 | 1.845 | 0.000", "1.22 | 4.79 | (1.981) | 0.106", "1.54 | 6.03 | (2.191) | 0.553", "1.90 | 7.43 | (2.855) | 1.388", "2.24 | 8.76 | – | 2.816"]}, "host_crystal": {"primitive_cell_Å": ["0.0000 5.0511 0.0000", "-0.0077 0.0000 5.0781", "5.2654 0.0000 -0.0080"], "supercell_matrix": [[-2, 1, -1], [1, -2, -1], [-1, -2, 1]], "nearest_image_Å": 12.5, "means_over_directions_in_r²SCAN": {"optical_permittivity": 4.88, "static_permittivity": 23.6, "mean_longitudinal_optical_phonon_meV": 83}, "masses_of_one_band_and_valley_in_HSE06": {"electron": {"density_of_states": 1.8, "harmonic_mean": 1.8}, "hole": {"density_of_states": 2.5, "harmonic_mean": 1.7}}}, "notes_on_the_results": {"notes_with_values_in_HSE06_unless_they_name_another_method": ["At the other charge's structure La_Zr–Y_Zr(0) has a lower electronic state than the one whose values are given: by 0.53 eV in HSE06 (net spin 0 μB), 0.66 eV in DD-r²SCAN (net spin 2 μB) and 0.80 eV in HISS (net spin 2 μB).", "La_Zr–Y_Zr(-1) is never the lowest charge (a negative U), by at least 0.20 eV: 0 and -2 are equal at 1.15 eV from the valence band's edge.", "When the search's La_Zr–Y_Zr(0), which is 0.14 eV above the lowest, was given an electron, it relaxed to a state 0.16 eV above the lowest La_Zr–Y_Zr(-1)."]}, "run_times": ["HSE06 relaxation and search for lower electronic states in our DFT code, 4 runs (144 atoms): 35 to 45 s each on one H100.", "HSE06 in our DFT code: both charges' relaxations, the points of both curves, and the searches for lower electronic states (144 atoms): 251 s on one H100.", "HSE06 relaxation of the perfect supercell, and band edges in the primitive cell, in our DFT code (144 atoms): 24 s on one H200.", "HSE06 electron–phonon couplings with the band edges in our DFT code (144 atoms): 72 s on one H100.", "DD-r²SCAN in our DFT code: both charges' relaxations, the points of both curves, and the searches for lower electronic states (144 atoms): 381 s on one H100.", "DD-r²SCAN relaxation of the perfect supercell, and band edges in the primitive cell, in our DFT code (144 atoms): 24 s on one H200.", "HISS in our DFT code: both charges' relaxations, the points of both curves, and the searches for lower electronic states (144 atoms): 392 s on one H100.", "HISS relaxation of the perfect supercell, and band edges in the primitive cell, in our DFT code (144 atoms): 34 s on one H200.", "r²SCAN in our DFT code: both charges' relaxations, the points of both curves, and the searches for lower electronic states (144 atoms): 1,114 s on 32 vCPUs (Intel Xeon 6975P-C).", "r²SCAN relaxation of the perfect supercell, and band edges in the primitive cell, in our DFT code (144 atoms): 17 s on 32 vCPUs (AMD EPYC)."]}